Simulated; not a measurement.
{"formula": "C12H8BrFO", "space_group": "Cc", "property": "spin–orbit splittings at the band edges", "method": {"name": "r²SCAN with spin–orbit coupling", "program": "dft", "known_error": "In our tests on 11 semiconductors with no atom heavier than tellurium, r²SCAN's split-off energies were typically 5% under the measured ones (in Carrier and Wei, arXiv:cond-mat/0403409), while its gaps are usually too narrow, and its spin splittings have had only one test against measurement (Sakano et al., arXiv:1205.3005)."}, "notes": ["The bands, and so the gap, were made self-consistent with spin–orbit coupling, with no atom moved.", "Coordinates of k are in the reciprocal axes of the conventional cell.", "The remaining notes are on the crystal's structure and ground state.", "In a crystal of molecules, the gap in r²SCAN+rVV10 was typically 35 to 45% narrower than by G₀W₀ in our tests."], "values": {"r²SCAN_gap_without_the_coupling_eV": 3.49, "r²SCAN_gap_with_the_coupling_eV": 3.49, "valence_top_at": "Γ", "conduction_bottom_at": "zone-boundary point k = (0.5, 0.5, 0)", "valence_spin_splitting_meV": 0, "valence_spin_splitting_coefficient_α_eV_Å": "under 0.05", "conduction_spin_splitting_meV": 0, "conduction_spin_splitting_coefficient_α_eV_Å": "under 0.05"}, "structure": {"cell": {"a": 5.87, "b": 22.965, "c": 7.314, "beta": 93.66}, "sites": [["C", "4a", 0, 0.0074, 0], ["C", "4a", 0.0138, 0.2987, 0.6712], ["C", "4a", 0.0404, 0.3025, -0.0029], ["C", "4a", 0.1344, 0.1183, 0.8944], ["C", "4a", 0.2056, 0.0159, 0.92], ["C", "4a", 0.2142, 0.331, 0.6698], ["C", "4a", 0.242, 0.3337, 0.9988], ["C", "4a", 0.2739, 0.0707, 0.865], ["C", "4a", 0.3309, 0.348, 0.8327], ["C", "4a", 0.3621, 0.445, 0.5304], ["C", "4a", 0.4319, 0.3898, 0.4793], ["C", "4a", 0.4247, 0.2158, 0.3366], ["H", "4a", 0.1825, 0.1615, 0.8521], ["H", "4a", 0.2022, 0.4508, 0.5944], ["H", "4a", 0.2686, 0.2406, 0.3412], ["H", "4a", 0.3281, 0.3465, 0.128], ["H", "4a", 0.4333, 0.0766, 0.8006], ["H", "4a", 0.4298, 0.2152, 0.0426], ["H", "4a", 0.4474, 0.4643, 0.0396], ["H", "4a", 0.4899, 0.3719, 0.8307], ["O", "4a", 0.2958, 0.3416, 0.5006], ["Br", "4a", 0.3976, 0.0493, 0.3879], ["F", "4a", 0.4525, 0.2104, 0.6593]], "relaxed_in": "r²SCAN+rVV10", "starting_structure": "a measured one from the Crystallography Open Database"}, "ground_state": {"method": "r²SCAN+rVV10", "program": "dft", "energy_above_hull_meV_per_atom": 252, "magnetic_order": "none"}, "notes_on_the_results": {"notes": ["Without the coupling, neither edge is a threefold level that lies clear of the other bands, so no split-off energy is given.", "Spins at the valence edge: the band's two branches lie within 1 meV of each other. Near Γ they have no splitting that is linear in k, or one with a coefficient under 0.05 eV Å. The fit gives about 0.026, which is too small to be resolved here.", "Spins at the conduction edge: the band's two branches lie within 1 meV of each other. Near the zone-boundary point k = (0.5, 0.5, 0) they have no splitting that is linear in k, or one with a coefficient under 0.05 eV Å. The fit gives about 0.005, which is too small to be resolved here."]}, "run_times": {"this_property": ["r²SCAN single point, 2 runs (46 atoms): 8 s (24 k-points) and 21 s (80 k-points) on 16 vCPUs (AMD EPYC).", "r²SCAN single point with band energies, 2 runs (46 atoms, 24 k-points): 14 s (bands at 22 k-points) and 29 s (bands at 81 k-points) on 16 vCPUs (AMD EPYC).", "r²SCAN+SOC single point with band energies (46 atoms, 24 k-points, with a search for the band edges over many further k-points): 94 s on 16 vCPUs (AMD EPYC).", "Together these used 44 vCPU-minutes."]}}